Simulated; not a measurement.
{"formula": "La2Mn3Cu9As7", "space_group": "P-6", "property": "a calculation that gave no result", "of": {"calculation": "magnetocrystalline anisotropy", "settings": {"functional": "r2SCAN", "self-consistent": false}}, "method": {"name": "magnetocrystalline anisotropy, for the crystal as relaxed in r²SCAN", "program": "dft"}, "notes": ["The remaining notes are on the crystal's structure and ground state.", "r²SCAN can give a metal moments that are too large, or that the real one lacks, and can choose the wrong order."], "caution": "The crystal's structure or ground state is in some doubt; see the notes after the results.", "structure": {"cell": {"a": 9.901, "c": 4.03}, "sites": [["La", "1a", 0, 0, 0], ["La", "1d", "1/3", "2/3", 0.5], ["Mn", "3j", 0.4479, 0.2138, 0], ["Cu", "3j", 0.0819, 0.6974, 0], ["Cu", "3k", 0.0276, 0.2783, 0.5], ["Cu", "3k", 0.508, 0.4574, 0.5], ["As", "1f", "2/3", "1/3", 0.5], ["As", "3j", 0.0806, 0.4441, 0], ["As", "3k", 0.2483, 0.2201, 0.5]], "relaxed_in": "r²SCAN", "starting_structure": "a measured one from the Crystallography Open Database"}, "ground_state": {"method": "r²SCAN", "program": "dft", "energy_above_hull_meV_per_atom": 24, "magnetic_order": "ferrimagnetic", "kind_of_order_is_decided_in_this_method": false}, "notes_on_the_results": {"notes": ["The anisotropy is not settled, since the spins' response to spin–orbit coupling comes out unstable. An unstable response may be the method's fault, or the calculated collinear order may be no minimum.", "The remaining notes are on the crystal's structure and ground state.", "The magnetic order is undecided, since the lowest states are too close to rank with confidence.", "A non-collinear magnetic order, of which none was calculated, is likely to be lower.", "In its magnetic order, a distortion shifts atoms by up to 0.03 Å, which is averaged out in the structure that is given."]}, "run_times": {"this_calculation": ["r²SCAN single point with force-theorem magnetic anisotropy, stopped by an error, 2 runs (21 atoms, 144 k-points, spin-polarised): 5.4 to 5.8 min each on 16 vCPUs (AMD EPYC).", "r²SCAN single point with force-theorem magnetic anisotropy, stopped by an error (21 atoms, 144 k-points, spin-polarised): 9.6 min on 32 vCPUs (AMD EPYC).", "Together these used 8.1 vCPU-hours."]}}